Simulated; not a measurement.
{"material": "amorphous SiO₂/largely crystalline HfO₂ with an oxide layer of 75% B and 25% P", "family": "dipole layers between amorphous silica and largely crystalline hafnia", "design": {"dopant": "P", "codopant": "B", "share": 75}, "added_cations_1e14_per_cm2": {"B": 5.44, "P": 1.81}, "method": "Learned potentials made this structure. NEP89 quenched the two films, and PET-MAD relaxed them, and then, with every mass set to 25 u, melted the middle of the stack at 5000 K, held it at 3200 K for 4.5 ps, cooled it to 1400 K in 9 ps and then to 100 K, and relaxed it. r²SCAN at 500 eV (PAW, Γ point, dipole correction) then relaxed it for up to 12 steps, towards 0.12 eV/Å. Atoms tagged 0 stayed where the potentials put them, and those tagged 2 moved as one body. The undoped stacks' and crystalline oxides' values were calculated beforehand in the DFT code, with the same PAW files. A threshold shift is the vacuum step of a blank, which is the same stack with a layer of HfO₂, less this stack's. In trials with P alone, no chain of bonds joined the silica to the hafnia in 3 of 16 cells. The shift of such a cell is that of two separate faces with the oxide between them, and not of a bonded gate stack.", "check_against_measurements": "This method missed its check: for six elements, differences between mean shifts were 0.32 V off, where 0.25 was allowed and predicting no change gives 0.44. That supports a large change's direction, and not its size. The other quantities are unchecked. No measured shift was compared for B. No measured shift was compared for P.", "limits": "There is no silicon channel, gate metal or fixed charge, and the layer was put at the interface by hand. The potentials have no explicit long-range electrostatics. PET-MAD's energies favour large dipoles more than r²SCAN's do, so it probably exaggerates differences between layers. The slab's free faces can set its gap. The melt's height is fixed by an assumed volume for each oxide, which the added thickness mostly repeats.", "note": "This is one small glass. Its step scatters from glass to glass by 0.6 to 1.2 V, depending on the layer, so only the mean of many is a prediction. A state's shares are as the DFT code divides it among the atoms, and another division would give other shares.", "zero_of_the_shifts": "The blank only adds HfO₂ to HfO₂, which should shift nothing, yet its vacuum step lies 0.26 ± 0.05 V from that of the stack with no layer, for an unknown cause. So the zero of these shifts is unsure by about that much, and those from the blank were mostly more negative than the measured ones.", "threshold_shift_of_all_cells_V": {"mean": -0.31, "standard_error": 0.099, "cells": 124, "mean_from_the_stack_with_no_layer": -0.061}, "r2SCAN": {"vacuum_step_hafnia_less_silica_eV": -2.922, "slab_gap_eV": 3.285, "highest_filled_state_shares": {"Si": 0.01, "O": 0.93, "Hf": 0.01, "P": 0.05, "B": 0.0}, "lowest_empty_state_shares": {"Si": 0.0, "O": 0.39, "Hf": 0.6, "P": 0.0, "B": 0.0}, "threshold_shift_V": 0.989, "largest_force_left_eV_per_angstrom": 0.043, "dopants": {"B": {"effective_coordination_number": 3.11, "oxygen_bond_angstrom": 1.388, "share_of_its_oxygens_on_Si": 0.0, "share_of_its_oxygens_on_Hf": 0.88}, "P": {"effective_coordination_number": 3.78, "oxygen_bond_angstrom": 1.542, "share_of_its_oxygens_on_Si": 0.25, "share_of_its_oxygens_on_Hf": 0.5}}, "Si_O_Si_bridges": 46, "oxygens_on_one_Si": 4, "O_O_bonds": 0}, "structure_from_the_learned_potentials": {"cell_angstrom": [10.5, 10.5, 29.0], "elements": "Si O O O O Si Si O O O Si O Si O O Si Si O Si Si O O O O O O O Si O O Si O O O O O O O Si O Si Si O O Si O Si O O O O Si O O O O Si O O O Si O O Si O O Si O O Si Si Si O Hf Hf O O O O O O O O Hf O Hf O O O O O Hf O Hf O Hf O O O O O Hf Hf O O Hf Hf O O O O O Hf Hf O O O O Hf Hf O O O O Hf Hf O O O O Hf Hf O O Hf Hf O Hf Hf O O O Hf O P O O O O O B B O P O B O O B O B B O O O O", "tags": "0000010110110111001010101011001011000011011001010110110111100001101001002212221211111122212121211221211122121112221111221221121112222221122122111111111111111111111111", "positions_angstrom": [[2.89, 8.423, 5.741], [7.888, 6.806, 6.089], [8.286, 2.009, 7.067], [9.665, 8.575, 5.593], [4.387, 8.602, 5.165], [9.47, 1.409, 12.486], [6.776, 9.222, 8.622], [4.15, 3.314, 9.698], [0.632, 4.486, 12.994], [8.072, 8.752, 7.758], [10.374, 9.328, 12.022], [0.053, 7.206, 10.0], [1.938, 3.24, 6.808], [7.36, 10.449, 9.516], [8.12, 6.057, 13.35], [9.538, 5.941, 9.767], [1.843, 8.073, 8.282], [3.144, 2.26, 6.328], [8.123, 7.068, 12.074], [1.388, 6.0, 6.283], [6.214, 2.063, 10.462], [4.971, 0.527, 5.576], [1.178, 8.387, 12.192], [1.742, 9.541, 5.384], [10.341, 4.699, 10.422], [8.966, 5.626, 8.277], [8.24, 6.282, 10.679], [0.248, 3.492, 14.194], [0.643, 9.047, 7.741], [0.4, 2.81, 6.504], [0.462, 0.989, 10.024], [2.182, 4.626, 6.045], [4.314, 8.094, 12.102], [9.585, 2.485, 13.673], [7.006, 9.18, 5.33], [5.868, 2.868, 6.02], [1.496, 6.551, 7.814], [10.315, 5.756, 5.985], [1.433, 7.451, 10.902], [5.983, 8.254, 9.691], [8.16, 8.385, 6.164], [6.868, 0.684, 10.9], [7.983, 1.002, 11.995], [10.125, 0.452, 6.113], [8.85, 5.644, 6.654], [2.061, 1.308, 9.809], [0.329, 9.528, 6.203], [2.356, 8.187, 9.796], [4.987, 1.571, 8.079], [10.271, 1.93, 11.162], [1.955, 6.025, 11.381], [9.874, 1.693, 7.085], [0.067, 9.99, 10.527], [5.76, 10.169, 11.512], [2.157, 7.042, 5.305], [6.657, 7.762, 12.149], [5.549, 8.59, 11.217], [2.085, 3.491, 11.094], [9.137, 8.288, 12.184], [5.635, 9.435, 7.495], [4.702, 1.822, 6.487], [6.578, 3.609, 8.381], [3.113, 8.473, 7.358], [1.089, 4.655, 11.476], [6.909, 8.253, 14.839], [1.97, 3.516, 8.393], [2.605, 2.853, 9.735], [10.328, 1.296, 8.57], [8.047, 4.34, 6.19], [5.512, 2.667, 9.173], [7.188, 3.207, 6.912], [5.518, 9.542, 5.882], [3.482, 2.095, 22.007], [10.481, 0.625, 23.4], [3.476, 10.123, 16.015], [6.977, 2.094, 22.011], [5.226, 4.582, 23.777], [5.232, 7.023, 23.828], [3.712, 1.276, 14.838], [5.233, 9.832, 23.773], [2.831, 1.401, 19.4], [5.283, 3.499, 20.171], [5.1, 8.447, 19.984], [3.527, 4.887, 19.641], [4.341, 0.461, 17.616], [8.378, 7.729, 18.487], [10.478, 4.622, 21.82], [10.476, 7.346, 22.014], [10.487, 9.874, 21.816], [9.216, 0.9, 17.022], [1.734, 9.829, 23.771], [4.846, 2.112, 18.635], [3.479, 4.623, 21.821], [3.58, 9.919, 19.562], [10.479, 2.097, 22.014], [10.251, 4.827, 19.669], [1.678, 3.375, 20.072], [3.48, 7.344, 22.017], [8.727, 4.582, 23.775], [8.832, 8.746, 20.205], [6.984, 7.342, 22.008], [5.278, 7.652, 13.877], [6.976, 10.401, 19.726], [9.884, 9.269, 17.876], [1.734, 1.77, 23.823], [3.482, 0.624, 23.398], [6.939, 4.947, 19.727], [8.726, 7.026, 23.835], [8.66, 6.066, 19.848], [10.274, 6.338, 17.972], [5.134, 0.633, 20.116], [3.486, 9.868, 21.816], [6.98, 5.876, 23.404], [8.728, 3.212, 22.302], [7.542, 4.164, 17.933], [7.161, 9.25, 18.192], [10.032, 3.816, 17.963], [8.702, 3.491, 20.205], [6.979, 0.627, 23.402], [8.729, 8.462, 22.299], [6.81, 1.647, 18.477], [1.727, 4.578, 23.776], [8.734, 9.835, 23.768], [0.505, 1.479, 19.142], [8.855, 5.065, 16.557], [1.729, 8.46, 22.299], [1.668, 0.184, 15.342], [8.327, 7.128, 16.44], [5.145, 6.002, 20.282], [5.227, 1.775, 23.83], [5.229, 3.214, 22.302], [5.233, 8.46, 22.301], [1.723, 7.021, 23.829], [6.98, 9.872, 21.819], [10.475, 5.874, 23.405], [8.765, 2.257, 18.426], [4.022, 6.747, 18.47], [1.73, 3.212, 22.3], [3.477, 5.874, 23.407], [8.753, 0.805, 19.904], [8.728, 1.775, 23.829], [6.981, 4.62, 21.82], [10.415, 10.072, 19.718], [7.488, 4.58, 15.208], [7.011, 4.932, 13.776], [6.917, 3.871, 12.786], [10.074, 0.006, 13.057], [1.547, 2.652, 14.762], [3.183, 8.85, 17.784], [3.83, 3.767, 18.106], [1.136, 6.395, 18.106], [7.969, 8.274, 15.645], [2.049, 1.028, 12.882], [2.224, 1.286, 14.313], [1.719, 9.138, 20.081], [5.262, 7.12, 19.362], [10.236, 4.44, 15.375], [4.048, 8.512, 15.107], [3.11, 7.504, 17.779], [1.995, 6.923, 17.214], [9.279, 10.066, 16.848], [1.666, 2.091, 19.489], [8.722, 9.417, 15.781], [5.67, 5.73, 14.01], [6.517, 6.8, 18.707], [1.613, 5.832, 19.304]]}, "structure_after_r2SCAN": {"cell_angstrom": [10.5, 10.5, 29.0], "elements": "Si O O O O Si Si O O O Si O Si O O Si Si O Si Si O O O O O O O Si O O Si O O O O O O O Si O Si Si O O Si O Si O O O O Si O O O O Si O O O Si O O Si O O Si O O Si Si Si O Hf Hf O O O O O O O O Hf O Hf O O O O O Hf O Hf O Hf O O O O O Hf Hf O O Hf Hf O O O O O Hf Hf O O O O Hf Hf O O O O Hf Hf O O O O Hf Hf O O Hf Hf O Hf Hf O O O Hf O P O O O O O B B O P O B O O B O B B O O O O", "tags": "0000010110110111001010101011001011000011011001010110110111100001101001002212221211111122212121211221211122121112221111221221121112222221122122111111111111111111111111", "positions_angstrom": [[2.89, 8.423, 5.741], [7.888, 6.806, 6.089], [8.286, 2.009, 7.067], [9.665, 8.575, 5.593], [4.387, 8.602, 5.165], [9.372, 1.399, 12.5], [6.776, 9.222, 8.622], [4.12, 3.282, 9.736], [0.557, 4.457, 13.079], [8.072, 8.752, 7.758], [10.251, 9.318, 12.015], [-0.03, 7.211, 10.016], [1.938, 3.24, 6.808], [7.348, 10.437, 9.538], [7.892, 6.022, 13.313], [9.45, 5.953, 9.79], [1.843, 8.073, 8.282], [3.144, 2.26, 6.328], [7.963, 7.076, 12.062], [1.388, 6.0, 6.283], [6.223, 2.084, 10.442], [4.971, 0.527, 5.576], [1.076, 8.413, 12.195], [1.742, 9.541, 5.384], [10.211, 4.724, 10.526], [8.966, 5.626, 8.277], [8.119, 6.323, 10.653], [0.022, 3.531, 14.276], [0.643, 9.047, 7.741], [0.4, 2.81, 6.504], [0.394, 1.0, 10.046], [2.182, 4.626, 6.045], [4.16, 8.14, 11.986], [9.434, 2.481, 13.694], [7.006, 9.18, 5.33], [5.868, 2.868, 6.02], [1.496, 6.551, 7.814], [10.315, 5.756, 5.985], [1.342, 7.461, 10.913], [5.959, 8.254, 9.676], [8.16, 8.385, 6.164], [6.812, 0.687, 10.894], [7.887, 0.96, 12.04], [10.125, 0.452, 6.113], [8.85, 5.644, 6.654], [1.999, 1.33, 9.892], [0.329, 9.528, 6.203], [2.298, 8.164, 9.816], [4.987, 1.571, 8.079], [10.161, 1.931, 11.174], [1.828, 6.05, 11.476], [9.874, 1.693, 7.085], [-0.031, 9.997, 10.533], [5.654, 10.2, 11.464], [2.157, 7.042, 5.305], [6.509, 7.796, 12.151], [5.453, 8.625, 11.165], [2.013, 3.557, 11.092], [9.028, 8.256, 12.216], [5.635, 9.435, 7.495], [4.702, 1.822, 6.487], [6.578, 3.609, 8.381], [3.113, 8.473, 7.358], [0.986, 4.663, 11.544], [6.568, 8.222, 14.769], [1.97, 3.516, 8.393], [2.558, 2.871, 9.763], [10.328, 1.296, 8.57], [8.047, 4.34, 6.19], [5.491, 2.68, 9.166], [7.188, 3.207, 6.912], [5.518, 9.542, 5.882], [2.893, 2.141, 22.038], [9.892, 0.671, 23.431], [3.141, 10.063, 16.042], [6.388, 2.141, 22.043], [4.638, 4.628, 23.808], [4.644, 7.069, 23.859], [3.431, 1.331, 15.054], [4.644, 9.878, 23.804], [2.274, 1.459, 19.413], [4.705, 3.529, 20.202], [4.521, 8.476, 20.007], [2.969, 4.922, 19.675], [3.836, 0.415, 17.736], [7.803, 7.756, 18.516], [9.89, 4.669, 21.851], [9.887, 7.392, 22.046], [9.898, 9.92, 21.847], [8.689, 0.926, 17.094], [1.145, 9.875, 23.802], [4.28, 2.15, 18.662], [2.89, 4.669, 21.852], [3.018, 9.958, 19.565], [9.89, 2.143, 22.045], [9.684, 4.866, 19.706], [1.102, 3.42, 20.101], [2.891, 7.39, 22.048], [8.139, 4.628, 23.806], [8.239, 8.792, 20.238], [6.395, 7.388, 22.04], [4.966, 7.638, 13.782], [6.4, 10.439, 19.75], [9.339, 9.286, 17.933], [1.145, 1.817, 23.854], [2.893, 0.671, 23.429], [6.385, 4.98, 19.733], [8.137, 7.073, 23.866], [8.094, 6.109, 19.902], [9.738, 6.354, 18.038], [4.56, 0.679, 20.175], [2.897, 9.915, 21.848], [6.391, 5.922, 23.435], [8.139, 3.258, 22.333], [7.027, 4.242, 17.941], [6.611, 9.295, 18.211], [9.5, 3.835, 18.005], [8.124, 3.538, 20.233], [6.39, 0.673, 23.434], [8.14, 8.508, 22.331], [6.243, 1.696, 18.518], [1.138, 4.625, 23.807], [8.145, 9.881, 23.799], [-0.062, 1.515, 19.209], [8.438, 5.09, 16.544], [1.14, 8.506, 22.33], [1.377, 0.184, 15.352], [7.882, 7.166, 16.476], [4.59, 6.038, 20.328], [4.638, 1.821, 23.861], [4.64, 3.26, 22.333], [4.644, 8.506, 22.332], [1.134, 7.067, 23.86], [6.391, 9.918, 21.85], [9.886, 5.921, 23.436], [8.196, 2.297, 18.458], [3.473, 6.753, 18.5], [1.142, 3.259, 22.331], [2.888, 5.92, 23.438], [8.173, 0.852, 19.945], [8.139, 1.821, 23.86], [6.392, 4.666, 21.852], [9.836, 10.118, 19.753], [7.118, 4.604, 15.177], [6.75, 4.919, 13.695], [6.725, 3.805, 12.761], [9.985, -0.005, 13.063], [1.247, 2.704, 15.03], [2.65, 8.842, 17.777], [3.266, 3.813, 18.144], [0.596, 6.426, 18.174], [7.564, 8.287, 15.638], [1.844, 1.298, 13.023], [1.967, 1.399, 14.476], [1.146, 9.197, 20.097], [4.695, 7.146, 19.394], [9.873, 4.503, 15.389], [3.779, 8.486, 15.101], [2.567, 7.498, 17.795], [1.445, 6.914, 17.252], [8.768, 10.093, 16.9], [1.103, 2.137, 19.52], [8.257, 9.463, 15.806], [5.401, 5.72, 13.823], [5.952, 6.839, 18.732], [1.061, 5.898, 19.387]]}, "run_times": ["melt and quench of 2 cells with the learned potential PET-MAD, 64 runs (166 atoms): 1,981 to 5,864 s each on 4 vCPUs (AMD EPYC, Intel Xeon).", "r²SCAN relaxation, 127 runs (166 atoms): 99 to 917 s each on 16 vCPUs (AMD EPYC, Intel Xeon).", "HSE06 single point, 4 runs (166 atoms): 399 to 1,049 s each on 16 vCPUs (AMD EPYC, Intel Xeon)."]}